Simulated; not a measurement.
{"formula": "In3PO4", "space_group": "P6_3", "property": "point defect", "of": {"defect": "interstitial Li"}, "method": {"name": "DD-RSH-CAM supercell at one k-point, with the atoms held where r²SCAN left them after a search in PBEsol, and corrected for its size", "program": "VASP 6.6.1, with our DFT code for the band gap and the permittivities, and pydefect 0.10.1 for the correction"}, "notes": ["Charges from +1 to −1 were calculated, in a supercell of 48 atoms whose images lie 9.6 Å apart. There, at one mean-value k-point, away from Γ, VASP relaxed seven defect structures with PBEsol, and then, with r²SCAN, the best at each charge that the defect held. A relaxation stops, often at its first step in the second functional, once it is predicted to gain under 4 meV more in the first or 8 meV in the second, and that gain is counted. One that runs out of steps may have up to 50 meV left. The size correction (after Kumagai and Oba) uses a static permittivity of 19.4 to 19.8 by axis.", "Only its likeliest places were calculated, so a lower one may have been missed. Only the nearest neighbours are listed, so longer bonds may be left out.", "In our tests on nine oxides of Zn, Cd or main-group metals, DD-RSH-CAM's gap was always wider than the measured one, by 0.7 eV on average. So this gap may be too wide, and levels may lie nearer one edge or both than is given.", "The remaining notes are on the crystal's structure and ground state.", "The gap of an oxide of Zn, Cd, In or tetravalent Sn in r²SCAN is often half the real one."], "caution": "Some of these results are doubtful; see the notes after them.", "values": {"host_band_gap_eV": 1.3}, "structure": {"cell": {"a": 8.324, "c": 4.835}, "sites": [["In", "6c", 0.0871, 0.351, 0], ["P", "2b", "1/3", "2/3", 0.5107], ["O", "2b", "1/3", "2/3", 0.1896], ["O", "6c", 0.1319, 0.5513, 0.6177]], "relaxed_in": "r²SCAN", "starting_structure": "a calculated one, made by putting other elements into a structure from the Materials Project or the Crystallography Open Database and relaxing it with the learned potential PET-OMat"}, "ground_state": {"method": "r²SCAN", "program": "our DFT code", "energy_above_hull_meV_per_atom": 51, "magnetic_order": "none"}, "notes_on_the_results": {"notes": ["VASP then ran DD-RSH-CAM on three of the defect's structures and on the perfect cell, with the atoms held. Those are the states that were stable in r²SCAN or might become so, and the hybrid hasn't tested any other charge. The valence-band top is the perfect cell's highest level, moved by r²SCAN's step from its k-point to the true top, and the gap of 1.3 eV is DD-RSH-CAM's by our DFT code. DD-RSH-CAM's share of exact exchange falls from 100% at short range to 15% at long range, which is the inverse of the crystal's electronic permittivity, and is half way between at 0.4 Å.", "A charge of −1 isn't counted, since its last carriers are probably the band's own, which only so small a cell holds near the defect.", "As the Fermi level rises through the gap, the defect's charge seems to go from +1 to −1. (+1/−1) isn't settled, and came out 1.24 eV above the valence-band top and 0.06 eV below the conduction-band bottom. It takes more than one electron at once, but there the charge 0 lies 0.04 eV higher by a hydrogen-like estimate, so near that a negative U isn't shown.", "Counting from the valence-band top, the study from r²SCAN's energies, in HSE06's gap of 1.2 eV, has (+1/0) shallow, about 0.017 eV from the conduction-band bottom by a hydrogen-like model.", "At a charge of +1, it has 6 In at 2.96 to 3.00 Å. At a charge of −1, it has 6 In at 2.89 to 3.02 Å.", "In DD-RSH-CAM some of the charge is in a band at a charge of 0, so that state is left out.", "At a charge of −1 the defect has more electrons than its kind usually holds. The extra electrons may be trapped on the host's atoms beside it, and no run shows whether they would be lower if trapped far away."], "on_the_method": {"known_error": "This sort of defect wasn't checked systematically, but donors' levels deeper than 0.1 eV were 0.4 eV from measured ones on average, and anion vacancies' 0.2 eV."}}, "run_times": {"this_property": ["Our DFT code, r²SCAN DFPT permittivity and Born charges with their ground state (16 atoms, 96 k-points, further k-points of its own for the field's response): 44 s on 16 vCPUs (AMD EPYC).", "Our DFT code, RPA@r²SCAN dielectric matrix at one q-point with its ground state (16 atoms, 2 k-points, 1,210 empty bands, 150 eV screening cutoff): 30 s on 16 vCPUs (Intel Xeon).", "Our DFT code, DD-RSH-CAM single point (16 atoms, 96 k-points): 1.8 min on 16 vCPUs (AMD EPYC).", "Our DFT code, DD-RSH-CAM's screened stand-in single point with band energies (16 atoms, 96 k-points, bands at 4 k-points): 3.4 min on 16 vCPUs (AMD EPYC).", "Our DFT code, r²SCAN single point (16 atoms, 45 k-points): 10 s on 4 vCPUs (Intel Xeon).", "Our DFT code, HSE06 single point with band energies (16 atoms, 96 k-points, bands at 4 k-points): 3.0 min on 16 vCPUs (AMD EPYC).", "Our DFT code, r²SCAN single point with band energies (16 atoms, 96 k-points, bands at 4 k-points): 21 s on 4 vCPUs (AMD EPYC).", "Our DFT code, r²SCAN DFPT Γ-point phonons, permittivity and Born charges with their ground state (16 atoms, 96 k-points, further k-points of its own for the field's response): 85 s on 16 vCPUs (AMD EPYC).", "pydefect, finite-size charge corrections, 9 runs: 2 to 4 s each on 4 vCPUs, summing to 23 s.", "Its runs, timed or not, include those on the perfect crystal, and the semilocal search for the defect's structures."]}}